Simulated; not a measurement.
{"formula": "Sr2ZnNbO6", "space_group": "P2_1/c", "property": "orbital make-up of the electronic states", "method": {"name": "r²SCAN, with Löwdin's projections of the states", "program": "our DFT code", "known_error": "In our tests on 61 crystals, our DFT code and VASP agreed within 0.05 eV on a centre and 1 point on a share nine times in ten, but another choice of orbitals often changes a share by 10 to 60% of itself, and typically moves a centre by 0.1 eV, or by 0.3 for an early metal's d and 0.7 for a metal's p."}, "notes": ["Our DFT code projects the states on free atoms' orbitals, made orthogonal by Löwdin's method, and our own script averages over energy, so counts and shares are approximate.", "A shell's centre is the mean energy of the middle 80% of its filled states, over all its element's atoms, and its marks are the means around their 10% and 90% points. Its count includes its share of the bonds, so a formally empty shell has one too.", "What a shell has below the lowest energy that is counted, as in the 2s bands of N, O and F, is left out, so its count can be short.", "In our tests against measurement (in arXiv:1505.05245 and arXiv:2007.11150), r²SCAN put the d states of Zn and Cd 1.6 to 3.2 eV too high.", "Energies are from the Fermi level, and states are counted down to −12 eV, or −17 for Zn 3d. A shell may have gaps between its marks, so its centre is a mean and needn't be a level. Weight in a distant band can pull a mark far out, and the centre too.", "Densities of states are of both spins, and are converged to about 5%, except beside narrow peaks and in dips. Those at the Fermi level are averaged over about 0.1 eV, so beside a steep edge they take in its tail.", "The rest of the states lies in shells that aren't named, such as most elements' outer s, or in no orbital, as between the atoms. Most metals' empty p shells aren't projected on, so their neighbours' counts and shares take in part of that weight.", "The empty d shell of Sr is projected on for the shares, and not for the counts.", "The d shell of Sr is wide enough to take in part of the neighbours' states, so its weight at the Fermi level can be too high.", "The remaining notes are on the crystal's structure and ground state.", "r²SCAN can give a metal moments that are too large, or that the real one lacks, and can choose the wrong order."], "caution": "The crystal's structure or ground state is in some doubt; see the notes after the results.", "values": {"filled_shells": {"Zn 3d": {"electrons_per_atom": 9.8, "centre_eV": -4.92, "lower_mark_eV": -5.6, "upper_mark_eV": -2.4}, "Nb 4d": {"electrons_per_atom": 2.6, "centre_eV": -3.49, "lower_mark_eV": -5.2, "upper_mark_eV": -2.1}, "O 2p": {"electrons_per_atom": 5.1, "centre_eV": -1.97, "lower_mark_eV": -4.5, "upper_mark_eV": -0.4}}, "states_at_the_fermi_level_per_eV_per_atom": 0.29, "mean_states_per_eV_per_atom_in_ranges_from_the_fermi_level": {"−1.5 to 0 eV": 1.01, "−0.3 to 0 eV": 0.69, "0 to 0.3 eV": 0.24, "0 to 1.5 eV": 0.067}, "shares_at_the_fermi_level_percent": {"O 2p": 87, "Zn 3d": 8, "Sr 4d": 1, "Nb 4d": 1, "the rest": 3}, "states_at_the_fermi_level_per_eV_per_atom_of_its_element": {"Sr 4d": 0.016, "Zn 3d": 0.24, "Nb 4d": 0.031, "O 2p": 0.43}}, "structure": {"cell": {"a": 5.644, "b": 5.613, "c": 9.745, "beta": 125.4}, "sites": [["Sr", "4e", 0.247, 0.0139, 0.7494], ["Zn", "2a", 0, 0, 0], ["Nb", "2d", 0.5, 0, 0.5], ["O", "4e", 0.209, 0.2265, 0.4743], ["O", "4e", 0.2484, 0.7336, 0.474], ["O", "4e", 0.3038, 0.0049, 0.254]], "relaxed_in": "r²SCAN", "starting_structure": "a calculated one from the Alexandria database"}, "ground_state": {"method": "r²SCAN", "program": "our DFT code", "energy_above_hull_meV_per_atom": 69, "magnetic_order": "ferromagnetic"}, "notes_on_the_results": {"notes": ["Within 1.5 eV of the Fermi level the density of states, per eV and atom and averaged over about 0.1 eV, is highest (1.20) at −1.25 eV. It stays above half of that from −2.03 to −0.12 eV, which reaches beyond those 1.5 eV. Within 1.5 eV of the Fermi level it is lowest (0.000) at the upper end of that range.", "The remaining notes are on the crystal's structure and ground state.", "The crystal's carriers and moments are those of holes in its anions' p bands. A functional without exact exchange spreads such holes too far, and so can a hybrid on the same symmetric structure. A real crystal would probably trap them, on single anions or in bonds between two, and not be a magnetic metal."]}, "run_times": {"this_property": ["Our DFT code, r²SCAN single point with density of states, 2 runs (20 atoms, 245 k-points, 1,296-point k-mesh for the density of states, spin-polarised): 2.5 to 3.1 min each on 16 vCPUs (AMD EPYC).", "Of these, the runs added for the analysis of the shells (methods run: r²SCAN) used 49 vCPU-minutes.", "Of these, the runs added for the analysis of the Fermi level (methods run: r²SCAN) used 40 vCPU-minutes.", "A calculation may also rest on runs that weren't added for it."]}}